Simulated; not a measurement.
{"formula": "BP", "space_group": "P6_3mc", "property": "point defect", "of": {"defect": "Si on B's site"}, "method": {"name": "HSE06 supercell at one k-point, with the atoms held where r²SCAN left them after a search in PBEsol, and corrected for its size", "program": "VASP 6.6.1, with our DFT code for the band gap and the permittivities, and pydefect 0.10.1 for the correction", "known_error": "Twenty donors' levels were 0.13 eV from measured ones on average, but the eight deeper than 0.1 eV were 0.3 off and the worst 1.2."}, "notes": ["Charges from +1 to −1 were calculated, in a supercell of 72 atoms whose images lie 9.6 Å apart. There, at one mean-value k-point, away from Γ, VASP relaxed eight defect structures with PBEsol, and then, with r²SCAN, the best at each charge that the defect held. A relaxation stops, often at its first step in the second functional, once it is predicted to gain under 4 meV more in the first or 8 meV in the second, and that gain is counted. One that runs out of steps may have up to 50 meV left. The size correction (after Kumagai and Oba) uses a static permittivity of 8.6 to 9.1 by axis.", "Only the nearest neighbours are listed, so longer bonds may be left out.", "A shallow level's depth isn't the hybrid's own, since the model takes its mass and permittivity from the study in r²SCAN.", "The remaining notes are on the crystal's structure and ground state.", "A real form can lie above another if it is made at high pressure or temperature. DFT can also misrank two forms, as r²SCAN puts rutile above anatase, and hcp Co above bcc.", "The gap in r²SCAN is typically 20 to 30% too narrow, by our tests."], "caution": "Some of these results are doubtful; see the notes after them.", "structure": {"cell": {"a": 3.191, "c": 5.295}, "sites": [["B", "2b", "1/3", "2/3", 0], ["P", "2b", "1/3", "2/3", 0.3742]], "relaxed_in": "r²SCAN", "starting_structure": "a calculated one from the Materials Project"}, "values": {"host_band_gap_eV": 1.71, "stable_charges": [1, 0], "transition_levels": [{"charges": "+1/0", "above_valence_band_eV": 1.65, "below_conduction_band_eV": 0.06, "kind": "shallow donor"}]}, "ground_state": {"method": "r²SCAN", "program": "our DFT code", "energy_above_hull_meV_per_atom": 14, "magnetic_order": "none"}, "notes_on_the_results": {"notes": ["VASP then ran HSE06 on two of the defect's structures and on the perfect cell, with the atoms held. Those are the states that were stable in r²SCAN or might become so, and the hybrid hasn't tested any other charge. The valence-band top is the perfect cell's highest level, moved by r²SCAN's step from its k-point to the true top, and the gap of 1.7 eV is HSE06's by our DFT code.", "As the Fermi level rises through the gap, the defect's charge goes from +1 to 0. (+1/0) is shallow: no deeper state of its electron was found, and a hydrogen-like model with a calculated band mass of 0.34 free-electron masses binds it by roughly 0.06 eV. No negative state was found to be stable in the gap.", "Counting from the valence-band top, the study from r²SCAN's energies, in the same gap, has (+1/0) shallow, about 0.06 eV from the conduction-band bottom by a hydrogen-like model.", "At a charge of +1, it has 4 P at 2.15 Å, where B had 4 P at 1.96 Å.", "At a charge of −1 the extra electrons spread widely from each of the search's usual starting structures that settled in PBEsol, whose conduction band lies too low. So four distorted starting structures were relaxed again at a k-point where that band lies 0.85 eV higher. None gave a settled structure with those electrons localised in the gap. A DX centre isn't ruled out.", "The remaining notes are on the crystal's structure and ground state.", "The crystal lies 14 meV per atom above another structure of this formula, a measured one (COD 9008835) in space group F-43m."]}, "run_times": {"this_property": ["Our DFT code, r²SCAN single point (4 atoms, 245 k-points): 3 s on 4 vCPUs (Intel Xeon 6975P-C).", "Our DFT code, HSE06 single point with band energies (4 atoms, 405 k-points, bands at 1 k-point): 20 s on 16 vCPUs (Intel Xeon).", "Our DFT code, r²SCAN single point with band energies (4 atoms, 486 k-points, bands at 4 k-points): 3 s on 4 vCPUs (Intel Xeon 6975P-C).", "Our DFT code, r²SCAN DFPT Γ-point phonons, permittivity and Born charges with their ground state (4 atoms, 405 k-points, further k-points of its own for the field's response): 23 s on 4 vCPUs (Intel Xeon).", "pydefect, finite-size charge corrections, 8 runs: 2 s each on 4 vCPUs (AMD EPYC), summing to 16 s.", "Its runs, timed or not, include those on the perfect crystal, and the semilocal search for the defect's structures."]}}